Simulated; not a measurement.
{"material": "amorphous Mg₀.₆Zr₀.₄O₁.₄ on Ge₇Sn", "family": "amorphous insulators on silicon, germanium and other cubic channels", "design": {"channel": "Ge7Sn", "host": "Mg", "guest": "Zr", "share": 0.4, "nitrogen": 0}, "what": "one periodic stack of amorphous Mg₀.₆Zr₀.₄O₁.₄ and Ge₇Sn(001), with two interfaces", "formula": "Mg36Sn12Zr24Ge76O100", "method": "A stack is periodic, with two abrupt interfaces on Ge₇Sn(001), and has no native oxide, interlayer, hydrogen or fixed charge. The insulator has just enough extra anions to take the electrons of the faces' cut bonds. The channel is an unstrained, ordered cell of eight atoms, and not a random alloy. The insulator was melted and quenched between the faces by the learned potential PET-MAD, with every mass set to 25 u, under restraints that keep the channel whole, its back bonds free of anions, the anions apart and the film unpolarised. Then r²SCAN relaxed it for up to about eight steps at one k-point, with the channel's inner planes held, and lined up the two sides by the potentials at their atoms. The insulator's edges are medians over 6 cells of the glass alone, which PET-MAD quenched and r²SCAN relaxed. They are from PBE0 with 1/ε∞ of exact exchange, in one snapshot of PET-MAD's zero-point and 300 K vibrations. The channel's edges are HSE06's at r²SCAN's lattice, with the valence edge raised as spin–orbit coupling raises r²SCAN's. The code is our DFT code, but for the channel's lattice and spin–orbit shift and the glass's ε∞, which are VASP's.", "check_against_measurements": {"summary": "This method failed its check, against internal photoemission from one group on 12 channels and photoemission from seven groups on silicon. Between channels, a change in the insulator's conduction edge over the channel's valence edge was 0.68 eV off (root mean square), where 0.5 was allowed and predicting no change gives 0.70. A change of insulator was 0.69 eV off for electrons, against 0.64, and 0.87 for holes, against 0.92. Without silica, both were about twice as far off as predicting no change. Against internal photoemission, the conduction edges of insulators other than silica lay 0.5 eV too low on silicon, on average, and 0.5 eV too high on germanium. Barriers for holes were 0.7 eV too high on average, and Al₂O₃'s and HfO₂'s on silicon 0.9 to 2.3 eV too high. Nine of the alloy channels weren't compared, SiGe among them. The channel's gap, which the barrier for electrons subtracts, is unchecked, as are the density, the permittivity and the bonds.", "properties": {}}, "caveats": ["The potential feels no long-range field, and it sets where the ions near the interface end up, and so the interface's dipole. Melting eight pairs again in r²SCAN moved their mean barriers by up to 0.7 eV, and the standard errors leave that out.", "A stack has a gap if r²SCAN gives it over 0.3 eV at its one k-point. The others are averaged in, and the mean is unsound if they are the majority.", "By our own rule, a cell is partly crystallised if its cations' strongest Bragg peak is over half a perfect crystal's. Glassy ones have 0.15 to 0.4 of it, and some lie between.", "The hybrid's gaps of these glasses can miss those of real films by about 2 eV either way. Silica's is 9.9 eV against a measured 8.9 (Afanas'ev and Stesmans, 2000)."], "caution": "Some of these results are doubtful; see the notes after them.", "this_stack": {"electron_barrier_ev": 2.251, "hole_barrier_ev": 3.748, "r2scan_gap_at_one_k_point_ev": 0.631}, "mean_of_all_stacks": {"electron_barrier_ev": 2.922, "hole_barrier_ev": 3.078, "percent_with_a_gap": 100.0}, "partly_crystallised": false, "strongest_bragg_peak_of_the_cations": 0.26, "mean_atom_of_the_channel_faces": {"bonds_to_insulator_anions": 2.125, "bonds_to_insulator_cations": 0.125, "bonds_along_the_face": 0.0, "share_with_under_four_bonds": 0.0}, "largest_force_left_ev_angstrom": 0.043, "quench_ps": 14.4, "structure_from_learned_potential": {"lattice_angstrom": [[11.592, 0.0, 0.0], [0.0, 11.592, 0.0], [0.0, 0.0, 31.983]], "sites_fractional": [["Ge", 0.0501, 0.9952, 0.4593], ["Ge", 0.2103, 0.2432, 0.4527], ["Ge", 0.0333, 0.5239, 0.4508], ["Ge", 0.2346, 0.7278, 0.4535], ["Ge", 0.5337, 0.0319, 0.4514], ["Ge", 0.7506, 0.2406, 0.4644], ["Ge", 0.5268, 0.4622, 0.4653], ["Ge", 0.7417, 0.7913, 0.4611], ["Ge", 0.1233, 0.3825, 0.4038], ["Sn", 0.3748, 0.1414, 0.4108], ["Ge", 0.1429, 0.8717, 0.4059], ["Sn", 0.3977, 0.6094, 0.4173], ["Ge", 0.649, 0.3716, 0.4112], ["Sn", 0.8902, 0.1156, 0.4165], ["Ge", 0.6274, 0.8874, 0.406], ["Sn", 0.8749, 0.6483, 0.4149], ["Ge", 0.0, 0.2518, 0.3634], ["Ge", 0.2568, 0.0024, 0.3623], ["Ge", 0.0062, 0.759, 0.3628], ["Ge", 0.2585, 0.5016, 0.3635], ["Ge", 0.5114, 0.2619, 0.3638], ["Ge", 0.7553, 0.004, 0.363], ["Ge", 0.5041, 0.7524, 0.3652], ["Ge", 0.7566, 0.506, 0.3654], ["Ge", 0.125, 0.125, 0.3186], ["Ge", 0.375, 0.375, 0.3186], ["Ge", 0.125, 0.625, 0.3186], ["Ge", 0.375, 0.875, 0.3186], ["Ge", 0.625, 0.125, 0.3186], ["Ge", 0.875, 0.375, 0.3186], ["Ge", 0.625, 0.625, 0.3186], ["Ge", 0.875, 0.875, 0.3186], ["Ge", 0.0041, 0.9959, 0.2748], ["Ge", 0.2459, 0.2541, 0.2748], ["Ge", 0.0041, 0.4959, 0.2748], ["Ge", 0.2459, 0.7541, 0.2748], ["Ge", 0.5041, 0.9959, 0.2748], ["Ge", 0.7459, 0.2541, 0.2748], ["Ge", 0.5041, 0.4959, 0.2748], ["Ge", 0.7459, 0.7541, 0.2748], ["Ge", 0.125, 0.375, 0.228], ["Sn", 0.375, 0.125, 0.228], ["Ge", 0.125, 0.875, 0.228], ["Sn", 0.375, 0.625, 0.228], ["Ge", 0.625, 0.375, 0.228], ["Sn", 0.875, 0.125, 0.228], ["Ge", 0.625, 0.875, 0.228], ["Sn", 0.875, 0.625, 0.228], ["Ge", 0.0041, 0.2541, 0.1812], ["Ge", 0.2459, 0.9959, 0.1812], ["Ge", 0.0041, 0.7541, 0.1812], ["Ge", 0.2459, 0.4959, 0.1812], ["Ge", 0.5041, 0.2541, 0.1812], ["Ge", 0.7459, 0.9959, 0.1812], ["Ge", 0.5041, 0.7541, 0.1812], ["Ge", 0.7459, 0.4959, 0.1812], ["Ge", 0.125, 0.125, 0.1374], ["Ge", 0.375, 0.375, 0.1374], ["Ge", 0.125, 0.625, 0.1374], ["Ge", 0.375, 0.875, 0.1374], ["Ge", 0.625, 0.125, 0.1374], ["Ge", 0.875, 0.375, 0.1374], ["Ge", 0.625, 0.625, 0.1374], ["Ge", 0.875, 0.875, 0.1374], ["Ge", 0.0094, 0.9977, 0.0907], ["Ge", 0.249, 0.2461, 0.0914], ["Ge", 0.0086, 0.4928, 0.0917], ["Ge", 0.2469, 0.7519, 0.09], ["Ge", 0.4938, 0.0041, 0.0928], ["Ge", 0.7545, 0.2458, 0.0936], ["Ge", 0.5005, 0.503, 0.0914], ["Ge", 0.7476, 0.7485, 0.0936], ["Ge", 0.1295, 0.3687, 0.0438], ["Sn", 0.3868, 0.139, 0.0377], ["Ge", 0.1325, 0.8791, 0.0417], ["Sn", 0.3759, 0.6316, 0.037], ["Ge", 0.6485, 0.3891, 0.0534], ["Sn", 0.8839, 0.1275, 0.0407], ["Ge", 0.6169, 0.8736, 0.0525], ["Sn", 0.8722, 0.6149, 0.0449], ["Ge", 0.9901, 0.2801, 0.9908], ["Ge", 0.2743, 0.9735, 0.9856], ["Ge", 0.9826, 0.7717, 1.0], ["Ge", 0.2739, 0.4607, 0.9933], ["Ge", 0.5485, 0.306, 0.9927], ["Ge", 0.7539, 0.9677, 0.006], ["Ge", 0.4982, 0.7908, 0.9949], ["Ge", 0.7705, 0.4756, 0.9868], ["O", 0.8386, 0.0323, 0.7346], ["Zr", 0.7122, 0.5948, 0.8223], ["O", 0.9966, 0.0954, 0.6648], ["O", 0.5462, 0.1459, 0.7268], ["O", 0.0158, 0.5417, 0.5821], ["O", 0.5867, 0.6041, 0.8709], ["Zr", 0.1817, 0.3305, 0.7042], ["O", 0.0381, 0.915, 0.5053], ["Zr", 0.8557, 0.0804, 0.7943], ["O", 0.138, 0.8254, 0.8581], ["O", 0.7201, 0.7474, 0.5985], ["Mg", 0.1053, 0.3834, 0.9009], ["Mg", 0.9286, 0.1736, 0.7128], ["Zr", 0.3387, 0.4095, 0.7785], ["O", 0.1669, 0.9362, 0.6494], ["Mg", 0.7557, 0.7396, 0.9444], ["Zr", 0.4007, 0.1567, 0.6914], ["Mg", 0.1471, 0.1928, 0.5394], ["Mg", 0.8769, 0.3959, 0.7363], ["Mg", 0.9073, 0.8913, 0.5408], ["O", 0.547, 0.5699, 0.5995], ["O", 0.6437, 0.3469, 0.6176], ["Mg", 0.6477, 0.6368, 0.6459], ["O", 0.2068, 0.9689, 0.9334], ["O", 0.989, 0.4361, 0.4919], ["O", 0.9711, 0.7099, 0.7246], ["O", 0.3422, 0.7491, 0.8849], ["Mg", 0.8132, 0.3363, 0.8203], ["O", 0.7701, 0.8853, 0.505], ["Mg", 0.4952, 0.4825, 0.8422], ["Mg", 0.1501, 0.0529, 0.6998], ["O", 0.5078, 0.9079, 0.8746], ["Zr", 0.2258, 0.6582, 0.8505], ["Zr", 0.7976, 0.0013, 0.9035], ["O", 0.0198, 0.1031, 0.8129], ["O", 0.0489, 0.2471, 0.9417], ["O", 0.0326, 0.465, 0.7536], ["Mg", 0.7856, 0.3875, 0.6518], ["O", 0.5831, 0.7482, 0.9515], ["O", 0.6464, 0.393, 0.96], ["O", 0.5043, 0.3681, 0.7921], ["O", 0.279, 0.9034, 0.5749], ["O", 0.1271, 0.6542, 0.7954], ["O", 0.7032, 0.2051, 0.804], ["O", 0.8788, 0.6476, 0.8396], ["O", 0.6544, 0.1225, 0.8872], ["Zr", 0.4726, 0.4379, 0.6322], ["O", 0.6219, 0.8876, 0.6824], ["Zr", 0.5821, 0.1676, 0.6142], ["O", 0.4892, 0.7392, 0.5479], ["O", 0.2197, 0.721, 0.7007], ["Mg", 0.8466, 0.8159, 0.8363], ["O", 0.6631, 0.6804, 0.4856], ["O", 0.4609, 0.3474, 0.8805], ["O", 0.6169, 0.0062, 0.584], ["O", 0.113, 0.5423, 0.8689], ["Mg", 0.2297, 0.7798, 0.6376], ["O", 0.853, 0.982, 0.5895], ["O", 0.4557, 0.2651, 0.6448], ["O", 0.3535, 0.9992, 0.7183], ["O", 0.882, 0.8634, 0.6647], ["O", 0.1297, 0.6271, 0.4742], ["O", 0.1262, 0.3893, 0.6481], ["Zr", 0.3952, 0.2977, 0.5342], ["O", 0.0922, 0.0997, 0.5906], ["O", 0.4136, 0.9056, 0.9686], ["O", 0.7854, 0.5259, 0.5569], ["Mg", 0.5112, 0.744, 0.8958], ["O", 0.4529, 0.1377, 0.8181], ["Zr", 0.7183, 0.9237, 0.6261], ["Mg", 0.297, 0.183, 0.8415], ["O", 0.2, 0.0478, 0.8536], ["Zr", 0.9955, 0.9496, 0.6256], ["Mg", 0.6696, 0.03, 0.7138], ["O", 0.2313, 0.1768, 0.6654], ["O", 0.6905, 0.0035, 0.9563], ["O", 0.6955, 0.7706, 0.8091], ["O", 0.3103, 0.1586, 0.5606], ["O", 0.9262, 0.3167, 0.6807], ["O", 0.7661, 0.5725, 0.9431], ["Mg", 0.9538, 0.8825, 0.7324], ["Zr", 0.0163, 0.2507, 0.6264], ["O", 0.2669, 0.8002, 0.4995], ["O", 0.2176, 0.2562, 0.889], ["O", 0.1235, 0.9335, 0.7447], ["O", 0.7889, 0.8339, 0.8955], ["Mg", 0.6527, 0.0019, 0.5252], ["O", 0.5084, 0.1986, 0.956], ["O", 0.4478, 0.3323, 0.4747], ["Mg", 0.6596, 0.4814, 0.9083], ["O", 0.9805, 0.3676, 0.841], ["Zr", 0.5758, 0.2283, 0.848], ["Mg", 0.4464, 0.0273, 0.7723], ["Mg", 0.1127, 0.1179, 0.9062], ["O", 0.4381, 0.7673, 0.7301], ["O", 0.3429, 0.5436, 0.8229], ["O", 0.0323, 0.7489, 0.9498], ["Mg", 0.2848, 0.8523, 0.7418], ["O", 0.5497, 0.238, 0.5556], ["Mg", 0.0694, 0.8723, 0.9137], ["Zr", 0.2672, 0.0473, 0.6067], ["O", 0.3453, 0.297, 0.7246], ["O", 0.2512, 0.4938, 0.7308], ["O", 0.3975, 0.7607, 0.644], ["O", 0.7746, 0.9893, 0.8394], ["O", 0.0999, 0.2054, 0.733], ["Mg", 0.64, 0.5231, 0.7249], ["O", 0.0116, 0.8129, 0.5831], ["O", 0.8902, 0.3871, 0.9731], ["O", 0.9685, 0.0135, 0.9059], ["Mg", 0.3749, 0.6377, 0.6892], ["Zr", 0.6305, 0.6459, 0.546], ["Mg", 0.8505, 0.6965, 0.6849], ["Mg", 0.4533, 0.8926, 0.6743], ["Mg", 0.874, 0.6337, 0.5963], ["Zr", 0.3285, 0.9324, 0.8732], ["O", 0.0893, 0.3317, 0.5706], ["Mg", 0.5351, 0.0482, 0.9272], ["O", 0.7137, 0.3786, 0.7161], ["O", 0.895, 0.2492, 0.77], ["O", 0.6514, 0.1183, 0.4767], ["O", 0.2238, 0.6632, 0.5875], ["O", 0.6812, 0.4053, 0.8531], ["O", 0.3095, 0.9088, 0.8044], ["O", 0.4315, 0.0468, 0.6386], ["Zr", 0.991, 0.5286, 0.8181], ["O", 0.5677, 0.4837, 0.5194], ["O", 0.7828, 0.3041, 0.5134], ["Zr", 0.3608, 0.2775, 0.9242], ["O", 0.8424, 0.8482, 0.9851], ["Zr", 0.1126, 0.9493, 0.8095], ["O", 0.8219, 0.485, 0.789], ["O", 0.6975, 0.0923, 0.6536], ["Zr", 0.1139, 0.6214, 0.7349], ["O", 0.6965, 0.6805, 0.7075], ["O", 0.3869, 0.1044, 0.8993], ["Zr", 0.6002, 0.7716, 0.7484], ["Mg", 0.619, 0.2799, 0.7535], ["O", 0.1221, 0.1278, 0.4785], ["Mg", 0.6704, 0.373, 0.5543], ["O", 0.8119, 0.5656, 0.6486], ["O", 0.2358, 0.3029, 0.5022], ["O", 0.522, 0.5348, 0.6817], ["O", 0.593, 0.9418, 0.769], ["Zr", 0.93, 0.4174, 0.5493], ["Mg", 0.3955, 0.8676, 0.5293], ["Mg", 0.06, 0.2616, 0.7935], ["O", 0.3482, 0.4213, 0.5745], ["O", 0.944, 0.8974, 0.7957], ["O", 0.3177, 0.5216, 0.6436], ["O", 0.5919, 0.5981, 0.7766], ["Mg", 0.3994, 0.6711, 0.593], ["O", 0.2365, 0.4273, 0.9408], ["O", 0.8764, 0.3096, 0.5986], ["Zr", 0.1876, 0.49, 0.5978], ["Mg", 0.1543, 0.7958, 0.5468], ["Mg", 0.6222, 0.9199, 0.8297], ["O", 0.2294, 0.3017, 0.8021], ["O", 0.5015, 0.9653, 0.4994], ["O", 0.4058, 0.3724, 0.9822]]}, "structure_after_r2scan": {"lattice_angstrom": [[11.592, 0.0, 0.0], [0.0, 11.592, 0.0], [0.0, 0.0, 31.983]], "sites_fractional": [["Ge", 0.0426, 0.9936, 0.4578], ["Ge", 0.1987, 0.244, 0.4525], ["Ge", 0.023, 0.5234, 0.4505], ["Ge", 0.2255, 0.7257, 0.4533], ["Ge", 0.5235, 0.0317, 0.4501], ["Ge", 0.7405, 0.2377, 0.4632], ["Ge", 0.5126, 0.4571, 0.464], ["Ge", 0.7287, 0.7871, 0.4608], ["Ge", 0.1144, 0.3829, 0.4036], ["Sn", 0.367, 0.1465, 0.4115], ["Ge", 0.1389, 0.8707, 0.4055], ["Sn", 0.3897, 0.6096, 0.4177], ["Ge", 0.6424, 0.3713, 0.4116], ["Sn", 0.8835, 0.1148, 0.4169], ["Ge", 0.6193, 0.8875, 0.4057], ["Sn", 0.8681, 0.6502, 0.4149], ["Ge", 0.9964, 0.2487, 0.3627], ["Ge", 0.2553, 0.0012, 0.3622], ["Ge", 0.0033, 0.7577, 0.3623], ["Ge", 0.2546, 0.4982, 0.3632], ["Ge", 0.5087, 0.2613, 0.3634], ["Ge", 0.752, 0.0009, 0.3627], ["Ge", 0.5007, 0.7496, 0.3644], ["Ge", 0.7529, 0.5041, 0.3651], ["Ge", 0.125, 0.125, 0.3186], ["Ge", 0.375, 0.375, 0.3186], ["Ge", 0.125, 0.625, 0.3186], ["Ge", 0.375, 0.875, 0.3186], ["Ge", 0.625, 0.125, 0.3186], ["Ge", 0.875, 0.375, 0.3186], ["Ge", 0.625, 0.625, 0.3186], ["Ge", 0.875, 0.875, 0.3186], ["Ge", 0.0041, 0.9959, 0.2748], ["Ge", 0.2459, 0.2541, 0.2748], ["Ge", 0.0041, 0.4959, 0.2748], ["Ge", 0.2459, 0.7541, 0.2748], ["Ge", 0.5041, 0.9959, 0.2748], ["Ge", 0.7459, 0.2541, 0.2748], ["Ge", 0.5041, 0.4959, 0.2748], ["Ge", 0.7459, 0.7541, 0.2748], ["Ge", 0.125, 0.375, 0.228], ["Sn", 0.375, 0.125, 0.228], ["Ge", 0.125, 0.875, 0.228], ["Sn", 0.375, 0.625, 0.228], ["Ge", 0.625, 0.375, 0.228], ["Sn", 0.875, 0.125, 0.228], ["Ge", 0.625, 0.875, 0.228], ["Sn", 0.875, 0.625, 0.228], ["Ge", 0.0041, 0.2541, 0.1812], ["Ge", 0.2459, 0.9959, 0.1812], ["Ge", 0.0041, 0.7541, 0.1812], ["Ge", 0.2459, 0.4959, 0.1812], ["Ge", 0.5041, 0.2541, 0.1812], ["Ge", 0.7459, 0.9959, 0.1812], ["Ge", 0.5041, 0.7541, 0.1812], ["Ge", 0.7459, 0.4959, 0.1812], ["Ge", 0.125, 0.125, 0.1374], ["Ge", 0.375, 0.375, 0.1374], ["Ge", 0.125, 0.625, 0.1374], ["Ge", 0.375, 0.875, 0.1374], ["Ge", 0.625, 0.125, 0.1374], ["Ge", 0.875, 0.375, 0.1374], ["Ge", 0.625, 0.625, 0.1374], ["Ge", 0.875, 0.875, 0.1374], ["Ge", 0.0082, 0.9985, 0.0914], ["Ge", 0.2479, 0.2462, 0.0915], ["Ge", 0.0051, 0.4959, 0.0923], ["Ge", 0.2437, 0.7526, 0.0906], ["Ge", 0.4922, 0.0035, 0.0936], ["Ge", 0.7514, 0.2482, 0.0942], ["Ge", 0.4991, 0.5031, 0.092], ["Ge", 0.7477, 0.7469, 0.0936], ["Ge", 0.1231, 0.3679, 0.0457], ["Sn", 0.386, 0.1377, 0.0384], ["Ge", 0.1262, 0.8777, 0.0427], ["Sn", 0.3705, 0.6292, 0.0375], ["Ge", 0.6381, 0.3838, 0.0535], ["Sn", 0.8773, 0.1245, 0.0416], ["Ge", 0.6134, 0.8719, 0.054], ["Sn", 0.8663, 0.6114, 0.0436], ["Ge", 0.9817, 0.2799, 0.9938], ["Ge", 0.2654, 0.9749, 0.9877], ["Ge", 0.9756, 0.7705, 0.0025], ["Ge", 0.2663, 0.4573, 0.9954], ["Ge", 0.5332, 0.2935, 0.9955], ["Ge", 0.7463, 0.965, 0.007], ["Ge", 0.4915, 0.7911, 0.9973], ["Ge", 0.7525, 0.4661, 0.9906], ["O", 0.8203, 0.0243, 0.7349], ["Zr", 0.6951, 0.5848, 0.8267], ["O", 0.9793, 0.0922, 0.6651], ["O", 0.5304, 0.1338, 0.7281], ["O", 0.9915, 0.5362, 0.5852], ["O", 0.5675, 0.5956, 0.8749], ["Zr", 0.1715, 0.3244, 0.7019], ["O", 0.0284, 0.9158, 0.5042], ["Zr", 0.8371, 0.074, 0.7943], ["O", 0.1209, 0.8224, 0.8601], ["O", 0.701, 0.7405, 0.5984], ["Mg", 0.0967, 0.3825, 0.9039], ["Mg", 0.909, 0.1697, 0.7126], ["Zr", 0.319, 0.4011, 0.7797], ["O", 0.1507, 0.9322, 0.6495], ["Mg", 0.7449, 0.7328, 0.9467], ["Zr", 0.3867, 0.1497, 0.6914], ["Mg", 0.1311, 0.1912, 0.5392], ["Mg", 0.8548, 0.3916, 0.7365], ["Mg", 0.8983, 0.8908, 0.5397], ["O", 0.5225, 0.5688, 0.6004], ["O", 0.6214, 0.3443, 0.617], ["Mg", 0.6179, 0.6378, 0.6483], ["O", 0.1962, 0.9669, 0.9359], ["O", 0.9757, 0.4393, 0.4925], ["O", 0.9493, 0.7048, 0.7255], ["O", 0.3252, 0.7451, 0.8854], ["Mg", 0.7944, 0.3302, 0.8204], ["O", 0.7611, 0.8825, 0.5041], ["Mg", 0.4779, 0.4792, 0.8419], ["Mg", 0.1316, 0.0493, 0.6994], ["O", 0.4907, 0.9033, 0.8767], ["Zr", 0.2077, 0.6534, 0.8514], ["Zr", 0.7845, 0.9973, 0.9046], ["O", 0.0011, 0.0978, 0.8118], ["O", 0.0405, 0.2469, 0.9448], ["O", 0.0074, 0.4638, 0.7561], ["Mg", 0.7577, 0.3828, 0.6531], ["O", 0.5717, 0.7488, 0.9531], ["O", 0.6343, 0.3773, 0.9621], ["O", 0.4843, 0.3578, 0.7934], ["O", 0.2686, 0.9016, 0.5745], ["O", 0.1071, 0.6512, 0.7967], ["O", 0.6842, 0.198, 0.8051], ["O", 0.8598, 0.6393, 0.8431], ["O", 0.637, 0.1141, 0.8871], ["Zr", 0.4514, 0.4331, 0.6322], ["O", 0.6035, 0.8822, 0.6769], ["Zr", 0.5636, 0.1622, 0.6132], ["O", 0.4749, 0.7401, 0.5481], ["O", 0.1968, 0.7132, 0.7016], ["Mg", 0.8289, 0.8088, 0.8381], ["O", 0.6527, 0.6774, 0.487], ["O", 0.4463, 0.3435, 0.881], ["O", 0.6008, 0.0027, 0.582], ["O", 0.0962, 0.5363, 0.8701], ["Mg", 0.2073, 0.7722, 0.6398], ["O", 0.8384, 0.9788, 0.5884], ["O", 0.4403, 0.2599, 0.6459], ["O", 0.3397, 0.9908, 0.7181], ["O", 0.863, 0.8582, 0.6637], ["O", 0.122, 0.624, 0.4739], ["O", 0.1001, 0.3811, 0.6481], ["Zr", 0.3792, 0.2962, 0.5335], ["O", 0.0754, 0.0977, 0.5909], ["O", 0.4036, 0.9042, 0.9723], ["O", 0.7635, 0.5183, 0.5578], ["Mg", 0.4944, 0.7386, 0.8979], ["O", 0.4352, 0.1293, 0.8189], ["Zr", 0.7005, 0.9175, 0.6236], ["Mg", 0.2795, 0.1778, 0.8431], ["O", 0.1805, 0.0441, 0.8552], ["Zr", 0.9781, 0.9462, 0.6255], ["Mg", 0.6535, 0.019, 0.7116], ["O", 0.2187, 0.1694, 0.6657], ["O", 0.6803, 0.0022, 0.9579], ["O", 0.6723, 0.762, 0.8144], ["O", 0.2939, 0.1577, 0.5608], ["O", 0.8982, 0.3109, 0.6799], ["O", 0.7445, 0.5644, 0.9471], ["Mg", 0.9387, 0.8767, 0.7339], ["Zr", 0.9902, 0.2467, 0.6258], ["O", 0.2561, 0.7974, 0.4998], ["O", 0.2042, 0.254, 0.8909], ["O", 0.1061, 0.9319, 0.7453], ["O", 0.7769, 0.8298, 0.8981], ["Mg", 0.6425, 0.9984, 0.5235], ["O", 0.4938, 0.1944, 0.955], ["O", 0.433, 0.3281, 0.4739], ["Mg", 0.6394, 0.4708, 0.9114], ["O", 0.9603, 0.3605, 0.8408], ["Zr", 0.5565, 0.2212, 0.849], ["Mg", 0.4348, 0.0243, 0.7713], ["Mg", 0.0993, 0.1166, 0.9082], ["O", 0.4141, 0.7536, 0.7338], ["O", 0.3226, 0.5366, 0.8237], ["O", 0.0238, 0.7466, 0.9524], ["Mg", 0.266, 0.8473, 0.7428], ["O", 0.5328, 0.2342, 0.5546], ["Mg", 0.057, 0.8711, 0.9161], ["Zr", 0.2495, 0.0445, 0.6063], ["O", 0.3321, 0.2884, 0.7257], ["O", 0.228, 0.4838, 0.7323], ["O", 0.3761, 0.7521, 0.6459], ["O", 0.7605, 0.9828, 0.8404], ["O", 0.0821, 0.2078, 0.7319], ["Mg", 0.6161, 0.5168, 0.7272], ["O", 0.0062, 0.8189, 0.5826], ["O", 0.8777, 0.3831, 0.9773], ["O", 0.9552, 0.0125, 0.908], ["Mg", 0.3516, 0.6288, 0.6907], ["Zr", 0.6111, 0.6395, 0.5462], ["Mg", 0.8233, 0.6959, 0.6873], ["Mg", 0.4353, 0.8877, 0.6728], ["Mg", 0.8438, 0.6186, 0.5994], ["Zr", 0.3113, 0.9282, 0.8732], ["O", 0.0681, 0.3282, 0.5704], ["Mg", 0.5194, 0.0424, 0.9276], ["O", 0.6902, 0.3729, 0.7177], ["O", 0.8744, 0.2435, 0.7696], ["O", 0.642, 0.116, 0.4756], ["O", 0.2069, 0.6559, 0.5894], ["O", 0.6663, 0.4018, 0.8546], ["O", 0.2888, 0.9028, 0.806], ["O", 0.4148, 0.0423, 0.6378], ["Zr", 0.9713, 0.5216, 0.8197], ["O", 0.5481, 0.48, 0.519], ["O", 0.7697, 0.3016, 0.5124], ["Zr", 0.3491, 0.2746, 0.9255], ["O", 0.8333, 0.8449, 0.9872], ["Zr", 0.0947, 0.9443, 0.8109], ["O", 0.8013, 0.4807, 0.7904], ["O", 0.6789, 0.0894, 0.6522], ["Zr", 0.0911, 0.6149, 0.7364], ["O", 0.6713, 0.6793, 0.7127], ["O", 0.3712, 0.1006, 0.8992], ["Zr", 0.5729, 0.7562, 0.7554], ["Mg", 0.5981, 0.2712, 0.7545], ["O", 0.1128, 0.1266, 0.4777], ["Mg", 0.6538, 0.3671, 0.5537], ["O", 0.7805, 0.5621, 0.6524], ["O", 0.2201, 0.3038, 0.5025], ["O", 0.5007, 0.5301, 0.6825], ["O", 0.5744, 0.9294, 0.7704], ["Zr", 0.9117, 0.4135, 0.5487], ["Mg", 0.3846, 0.869, 0.5282], ["Mg", 0.0405, 0.2582, 0.7928], ["O", 0.3304, 0.4161, 0.5757], ["O", 0.9272, 0.8893, 0.7969], ["O", 0.2916, 0.5036, 0.6473], ["O", 0.569, 0.5848, 0.7817], ["Mg", 0.381, 0.6754, 0.5923], ["O", 0.2266, 0.4271, 0.943], ["O", 0.8526, 0.3039, 0.5969], ["Zr", 0.1678, 0.4835, 0.5988], ["Mg", 0.1442, 0.7981, 0.5466], ["Mg", 0.6055, 0.9183, 0.8319], ["O", 0.2103, 0.2941, 0.8035], ["O", 0.4925, 0.9613, 0.4975], ["O", 0.3961, 0.3702, 0.9834]]}, "definitions": "The barrier for holes is the channel's valence edge less the insulator's, and that for electrons is the insulator's conduction edge less the channel's. By our own rule, the glass's valence edge passes over one filled level for every 20 anions, which in oxides usually puts it 0.2 to 0.7 eV under the highest, and with nitrogen can put it further. Its conduction edge passes over up to as many empty levels that are spread over fewer than ten atoms.", "notes_on_the_results": {"caveats": ["The channel has next to no gap in this calculation, and any that the real one has would lower the barrier for electrons."]}, "run_times": ["r²SCAN and HSE06 on the channel's crystal in our DFT code (8 atoms): 55 s on 16 vCPUs (Intel Xeon).", "melt, quench and vibrations of the glass with PET-MAD, 6 runs (113 atoms): 1,947 to 2,046 s each on 4 vCPUs (AMD EPYC).", "r²SCAN relaxation of the glass in our DFT code, 6 runs (113 atoms): 136 to 338 s each on 16 vCPUs (AMD EPYC, Intel Xeon).", "levels of the glass in our DFT code, once with HSE06 and twice with dielectric-dependent PBE0, 6 runs (113 atoms): 216 to 600 s each on 16 vCPUs (AMD EPYC, Intel Xeon).", "melt and quench of the insulator on the channel with PET-MAD, 10 runs (248 atoms): 419 to 1,731 s each on 16 vCPUs (AMD EPYC, Intel Xeon).", "r²SCAN relaxation of the stack in our DFT code, 10 runs (248 atoms): 406 to 639 s each on 16 vCPUs (Intel Xeon)."]}